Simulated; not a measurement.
{"formula": "Rb2WO4", "space_group": "C2/m", "property": "point defect", "of": {"defect": "interstitial W"}, "method": {"name": "r²SCAN supercell at one k-point, searched from several starting structures in PBEsol, corrected for its size, and set against HSE06's band edges", "program": "VASP 6.6.1, with our DFT code for the band edges and the permittivity, and pydefect 0.10.1 for the correction"}, "notes": ["Charges from +6 to −4 were calculated, in a supercell of 56 atoms whose images lie 10.1 Å apart. There, at one mean-value k-point, away from Γ, VASP relaxed 30 defect structures with PBEsol, and then, with r²SCAN, the best at each charge that the defect held. A relaxation stops, often at its first step in the second functional, once it is predicted to gain under 4 meV more in the first or 8 meV in the second, and that gain is counted. One that runs out of steps may have up to 50 meV left. The size correction (after Kumagai and Oba) uses a static permittivity of 5.0 to 8.0 by axis.", "The remaining notes are on the crystal's structure and ground state.", "In a wide-gap oxide of Ti, V, Nb, Ta, Mo or W, the gap in r²SCAN is typically 0 to 15% below the measured edge of absorption, by our tests."], "caution": "Some of these results are doubtful; see the notes after them.", "structure": {"cell": {"a": 12.874, "b": 6.27, "c": 7.874, "beta": 115.82}, "sites": [["Rb", "4i", 0.0104, 0, 0.2368], ["Rb", "4i", 0.3444, 0, 0.2553], ["W", "4i", 0.3257, 0, 0.7774], ["O", "4i", 0.1746, 0, 0.6258], ["O", "4i", 0.4097, 0, 0.6472], ["O", "8j", 0.1421, 0.2681, 0.0782]], "relaxed_in": "r²SCAN", "starting_structure": "a measured one from the Crystallography Open Database"}, "values": {"stable_charges": null, "transition_levels": null, "formation_energy_with_fermi_level_at_valence_band_top_eV": null, "formation_energy_with_fermi_level_in_mid_gap_eV": null}, "ground_state": {"method": "r²SCAN", "program": "our DFT code", "energy_above_hull_meV_per_atom": 0, "magnetic_order": "none"}, "notes_on_the_results": {"notes": ["The band edges are HSE06's, by our DFT code, 6.2 eV apart. Aligned by the mean electrostatic potential, HSE06's valence-band top lies 0.71 eV below r²SCAN's, and its conduction-band bottom 0.23 eV above r²SCAN's, whose gap is 5.24 eV with the supercell's settings. These values leave out spin–orbit coupling, which hardly changes the ground state's gap. Unless it is said below, a deep level stays put while those edges move, so its depth changes by that edge's shift.", "The defect's levels aren't settled, since at a charge of +6, +4 and +3 the whole cell rearranged. Started from the same rearrangement, the perfect supercell gains nothing that matters in PBEsol, so the rearrangement is the defect's own, and reaches too far for this cell.", "The study goes on without counting those runs of the defect, so none of the numbers below is settled. That leaves no calculated state at a charge of +6, though one there may be stable. It may lie far lower, so any formation energy below may be far too high, and any charge beyond those that were calculated is a guess. As the Fermi level rises through the gap, the defect's charge goes from +4 to +2, then +1, then 0, then −1, then −2. (+4/+2) lies 1.37 eV above the valence-band top and 4.80 eV below the conduction-band bottom. It takes more than one electron at once, but there the charge +3 lies 0.06 eV higher, so near that a negative U isn't shown. (+2/+1) lies 3.69 eV above the valence-band top and 2.48 eV below the conduction-band bottom. (+1/0) lies 4.18 eV above the valence-band top and 1.99 eV below the conduction-band bottom. (0/−1) lies 5.17 eV above the valence-band top and 1.01 eV below the conduction-band bottom. (−1/−2) lies 6.03 eV above the valence-band top and 0.15 eV below the conduction-band bottom.", "At a charge of +4, it has 4 O at 1.82 to 1.96 Å, and 2 O atoms have moved 1.7 to 1.8 Å towards it. At a charge of +2, it has 4 O at 1.72 to 2.07 Å, and one O atom has moved 1.8 Å off its site. At a charge of +1, with one unpaired electron and 53% of the atoms' spin on two W, it has 4 O at 1.76 to 2.08 Å, and one O atom has moved 1.8 Å off its site. At a charge of 0, it has 4 O at 1.99 to 2.08 Å, and 2 O atoms have moved 0.9 to 1.0 Å off their sites. At a charge of −1, with one unpaired electron and 51% of the atoms' spin on one W, it has 4 O at 1.94 to 2.04 Å, and one O atom has moved 2.5 Å away from it.", "Formation energy, not settled: 4.71 eV with the Fermi level in mid-gap (−4.20 eV at the valence-band top and 5.26 eV at the conduction-band bottom), under the conditions of growth that favour the defect most, with a chemical potential, counted from the element at 0 K, of 0.00 eV for W, in equilibrium with elemental W. Under the conditions that favour it least, it costs 8.99 eV more. Where the energy is below zero, the defect would form until it had moved the Fermi level.", "At a charge of +1 the defect can capture a hole from the valence-band top, which frees 3.69 eV. Its luminescence isn't settled, since its levels aren't, so these numbers are only for information. The atoms then move, by 3.8 amu^½ Å in mass-weighted distance, and give 0.89 eV to phonons, so the emission peaks at 2.80 eV. Of that relaxation, 0.41 eV is the correction for the cell's size, mostly for the ions' polarisation beyond it. The motion and its forces are only those within the cell. By the forces that set off that motion, the phonons' mean energy is 64 meV, and so the Huang–Rhys factor is 14. That makes the band 0.56 eV wide at half its height in the cold, and 0.61 eV at 300 K. The two states' parabolas cross 2.2 eV up, which is the classical barrier to capture without light. Any error in HSE06's gap passes into these energies.", "At a charge of +6, +4, +3, −2 and −4 at least one starting structure didn't settle, or rearranged the whole cell, and is left out. Where W has a partly filled d or f shell, its levels are less sure, since r²SCAN misplaces such a shell. That near the conduction-band bottom, and at so high a charge, (−1/−2) may not lie in the gap at all, given the error of the correction for the cell's size.", "These further numbers aren't settled. States at a charge of +6, +4 and +3 aren't counted, since the whole cell rearranged. If they are counted, then by r²SCAN's own states, at +6, +5, +4, +3, +2, +1, 0, −1, −2, −3 and −4, (+6/+3) lies 1.25 eV above the valence-band top, (+3/+2) lies 3.07 eV below the conduction-band bottom and the uncounted state at a charge of +4 misses being stable by 0.97 eV. The formation energy in mid-gap is then 4.70 eV, under the conditions of growth that favour the defect most.", "Each charge's spin was chosen at a k-point that splits degenerate levels, and in PBEsol unless another came close there, so a higher one may be the true one. Only its likeliest places were calculated, so a lower one may have been missed. At a charge of −1 it has pushed one O so far that it may have taken that atom's site, and left that atom as the interstitial. The two may then cost less apart. Only the nearest neighbours are listed, so longer bonds may be left out."], "on_the_method": {"known_error": "This sort of defect wasn't checked systematically, but donors' levels deeper than 0.1 eV were 0.4 eV from measured ones on average, and anion vacancies' 0.6 eV; formation energies were 0.5 eV off for Schottky and Frenkel pairs, nearly all in halides, and a like calculation of neutral oxygen vacancies was 0.8 eV off."}}, "run_times": {"this_property": ["Our DFT code, r²SCAN single point (14 atoms, 36 k-points): 11 s on 4 vCPUs (Intel Xeon Platinum 8259CL).", "Our DFT code, HSE06 single point with band energies (14 atoms, 3×3×3 k-mesh, bands at 3 k-points): 88 s on 16 vCPUs (Intel Xeon).", "Our DFT code, r²SCAN single point with band energies (14 atoms, 75 k-points, bands at 4 k-points): 16 s on 4 vCPUs (Intel Xeon 6975P-C).", "Our DFT code, r²SCAN DFPT Γ-point phonons, permittivity and Born charges with their ground state (14 atoms, 36 k-points, further k-points of its own for the field's response): 51 s on 4 vCPUs (Intel Xeon 6975P-C).", "pydefect, finite-size charge corrections, 45 runs: 1 to 3 s each on 4 vCPUs, summing to 93 s.", "Its runs, timed or not, include those on the perfect crystal, and any on an element, but not those behind its hull of competing phases."]}}